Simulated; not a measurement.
{"formula": "LiTlPtO4", "space_group": "Imma", "property": "spin–orbit splittings at the band edges", "method": {"name": "r²SCAN with spin–orbit coupling", "program": "dft", "known_error": "In our tests on 11 semiconductors with no atom heavier than tellurium, r²SCAN's split-off energies were typically 5% under the measured ones (in Carrier and Wei, arXiv:cond-mat/0403409), while its gaps are usually too narrow, and its spin splittings have had only one test against measurement (Sakano et al., arXiv:1205.3005)."}, "notes": ["The bands, and so the gap, were made self-consistent with spin–orbit coupling, with no atom moved.", "The crystal has an inversion, which with time reversal keeps every level twofold, so no band's spins are split.", "The remaining notes are on the crystal's structure and ground state.", "In our tests on compounds of Rh, Ir, Pd, Pt or Au with oxygen or a halogen, the gap in r²SCAN was typically 30 to 50% narrower than HSE06's, which may itself be too wide."], "structure": {"cell": {"a": 6.187, "b": 6.661, "c": 9.19}, "sites": [["Li", "4e", 0, 0.25, 0.5849], ["Tl", "4a", 0, 0, 0], ["Pt", "4c", 0.25, 0.25, 0.25], ["O", "8h", 0, 0.052, 0.2491], ["O", "8i", 0.245, 0.25, 0.0309]], "relaxed_in": "r²SCAN", "starting_structure": "a calculated one from the Alexandria database"}, "values": {"r²SCAN_gap_without_the_coupling_eV": 1.6, "r²SCAN_gap_with_the_coupling_eV": 1.59, "valence_top_at": "Γ", "conduction_bottom_at": "Γ", "valence_spin_splitting_meV": 0, "valence_spin_splitting_coefficient_α_eV_Å": 0, "conduction_spin_splitting_meV": 0, "conduction_spin_splitting_coefficient_α_eV_Å": 0}, "ground_state": {"method": "r²SCAN", "program": "dft", "energy_above_hull_meV_per_atom": 71, "magnetic_order": "none"}, "notes_on_the_results": {"notes": ["Without the coupling, neither edge is a threefold level that lies clear of the other bands, so no split-off energy is given."]}, "run_times": {"this_property": ["r²SCAN+SOC single point with band energies (14 atoms, 48 k-points, with a search for the band edges over many further k-points): 16 s on 16 vCPUs (Intel Xeon)."]}}